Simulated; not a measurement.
{"series": "Selective deposition: each precursor on a layer of APTES [(3-aminopropyl)triethoxysilane] on bare TiN(100)", "what_changes": "the precursor", "about": "These values are gathered from the members' own records, and the series may have further members that aren't given here. A pair of members is compared in the methods that have both. The methods disagree on it if two put it in opposite orders, each by more than any stated margin, and it's otherwise too close to tell if one is within that margin. Signs are counted likewise. A percentage is null where the mean size is within the margin. Agreement between methods doesn't show that they're right.", "quantities": [{"quantity": "the whole precursor's adsorption energy on the full layer, in eV", "methods_and_checks": ["Plane-wave PAW DFT on slabs in the DFT code. Learned potentials proposed the structures, r²SCAN+rVV10 converged them, and any other method is a single point on those. Energies have no zero-point terms. Each member has the fastest of its searched reactions, by transition-state theory at 250 °C and 10 Pa, so the sort can change along the series. A product can fall back until its by-product leaves, or until a further step uses it up, which is assumed to take a second. An H atom that splits off an arriving molecule on a metal is assumed not to return. The layer is one packing in a small periodic cell, on an ideal slab, and a missing molecule repeats in every cell. A real layer has a range of gaps, and boundaries and dirt, and can spread aside to make room. A co-reactant can also change it, as by hydrolysing a silane's remaining ligands. So these numbers don't say whether a real film grows. No barrier in a layer has been checked against a measurement. Forty cases on layers were searched again, from another seed and with twice the effort. In r²SCAN+rVV10, 76 bound states moved by 0.06 eV on average (5% of the binding), and three were lower by 0.2 to 0.9 eV. 126 reactions' tops moved by 0.15 eV (13% of their mean distance from the gas's level): 12 were lower by 0.2 to 1.3 eV, and 14 higher by 0.2 to 1.0. So the fastest rate at 250 °C moved over a hundredfold on 17 of 75 faces. Both searches share their potentials and their rules for sites, and can miss the same path. These are calculated steps on ideal slabs, and no forecast of whether or where a film grows, even where the methods agree. A rule that we built on such steps called 22 of 50 published cases of selective deposition rightly (44%), where always saying “no selectivity” gets 25."], "members": [{"member": "MoCl₅ [molybdenum pentachloride]", "r²SCAN+rVV10": -5.05, "rev-vdW-DF2": -3.85, "optB88-vdW": -4.25}, {"member": "Ru(tmm)(CO)₃ [tricarbonyl(trimethylenemethane)ruthenium]", "r²SCAN+rVV10": -0.55, "rev-vdW-DF2": -0.42, "optB88-vdW": -0.67}]}, {"quantity": "the energy of the fastest reaction's top on the full layer, from the reactants, in eV", "methods_and_checks": ["Plane-wave PAW DFT on slabs in the DFT code. Learned potentials proposed the structures, r²SCAN+rVV10 converged them, and any other method is a single point on those. Energies have no zero-point terms. Each member has the fastest of its searched reactions, by transition-state theory at 250 °C and 10 Pa, so the sort can change along the series. A product can fall back until its by-product leaves, or until a further step uses it up, which is assumed to take a second. An H atom that splits off an arriving molecule on a metal is assumed not to return. The layer is one packing in a small periodic cell, on an ideal slab, and a missing molecule repeats in every cell. A real layer has a range of gaps, and boundaries and dirt, and can spread aside to make room. A co-reactant can also change it, as by hydrolysing a silane's remaining ligands. So these numbers don't say whether a real film grows. No barrier in a layer has been checked against a measurement. Forty cases on layers were searched again, from another seed and with twice the effort. In r²SCAN+rVV10, 76 bound states moved by 0.06 eV on average (5% of the binding), and three were lower by 0.2 to 0.9 eV. 126 reactions' tops moved by 0.15 eV (13% of their mean distance from the gas's level): 12 were lower by 0.2 to 1.3 eV, and 14 higher by 0.2 to 1.0. So the fastest rate at 250 °C moved over a hundredfold on 17 of 75 faces. Both searches share their potentials and their rules for sites, and can miss the same path. These are calculated steps on ideal slabs, and no forecast of whether or where a film grows, even where the methods agree. A rule that we built on such steps called 22 of 50 published cases of selective deposition rightly (44%), where always saying “no selectivity” gets 25."], "members": [{"member": "MoCl₅ [molybdenum pentachloride]", "note": "No further reaction was searched, since in the learned potential the precursor reacts freely with the face itself. The products of scission of its Mo–Cl bond didn't keep their bonds as DFT relaxed them."}, {"member": "Ru(tmm)(CO)₃ [tricarbonyl(trimethylenemethane)ruthenium]", "note": "Ru(tmm)(CO)₃ → Ru(tmm)(CO)₂* + CO*.", "r²SCAN+rVV10": 0.64, "rev-vdW-DF2": 0.9, "optB88-vdW": 0.54}]}, {"quantity": "the whole precursor's adsorption energy on the layer with one molecule missing, in eV", "methods_and_checks": ["Plane-wave PAW DFT on slabs in the DFT code. Learned potentials proposed the structures, r²SCAN+rVV10 converged them, and any other method is a single point on those. Energies have no zero-point terms. Each member has the fastest of its searched reactions, by transition-state theory at 250 °C and 10 Pa, so the sort can change along the series. A product can fall back until its by-product leaves, or until a further step uses it up, which is assumed to take a second. An H atom that splits off an arriving molecule on a metal is assumed not to return. The layer is one packing in a small periodic cell, on an ideal slab, and a missing molecule repeats in every cell. A real layer has a range of gaps, and boundaries and dirt, and can spread aside to make room. A co-reactant can also change it, as by hydrolysing a silane's remaining ligands. So these numbers don't say whether a real film grows. No barrier in a layer has been checked against a measurement. Forty cases on layers were searched again, from another seed and with twice the effort. In r²SCAN+rVV10, 76 bound states moved by 0.06 eV on average (5% of the binding), and three were lower by 0.2 to 0.9 eV. 126 reactions' tops moved by 0.15 eV (13% of their mean distance from the gas's level): 12 were lower by 0.2 to 1.3 eV, and 14 higher by 0.2 to 1.0. So the fastest rate at 250 °C moved over a hundredfold on 17 of 75 faces. Both searches share their potentials and their rules for sites, and can miss the same path. These are calculated steps on ideal slabs, and no forecast of whether or where a film grows, even where the methods agree. A rule that we built on such steps called 22 of 50 published cases of selective deposition rightly (44%), where always saying “no selectivity” gets 25."], "members": [{"member": "MoCl₅ [molybdenum pentachloride]", "r²SCAN+rVV10": -7.26, "rev-vdW-DF2": -6.29, "optB88-vdW": -6.57}, {"member": "Ru(tmm)(CO)₃ [tricarbonyl(trimethylenemethane)ruthenium]", "r²SCAN+rVV10": -1.82, "rev-vdW-DF2": -1.3, "optB88-vdW": -1.6}]}, {"quantity": "the energy of the fastest reaction's top on the layer with one molecule missing, from the reactants, in eV", "methods_and_checks": ["Plane-wave PAW DFT on slabs in the DFT code. Learned potentials proposed the structures, r²SCAN+rVV10 converged them, and any other method is a single point on those. Energies have no zero-point terms. Each member has the fastest of its searched reactions, by transition-state theory at 250 °C and 10 Pa, so the sort can change along the series. A product can fall back until its by-product leaves, or until a further step uses it up, which is assumed to take a second. An H atom that splits off an arriving molecule on a metal is assumed not to return. The layer is one packing in a small periodic cell, on an ideal slab, and a missing molecule repeats in every cell. A real layer has a range of gaps, and boundaries and dirt, and can spread aside to make room. A co-reactant can also change it, as by hydrolysing a silane's remaining ligands. So these numbers don't say whether a real film grows. No barrier in a layer has been checked against a measurement. Forty cases on layers were searched again, from another seed and with twice the effort. In r²SCAN+rVV10, 76 bound states moved by 0.06 eV on average (5% of the binding), and three were lower by 0.2 to 0.9 eV. 126 reactions' tops moved by 0.15 eV (13% of their mean distance from the gas's level): 12 were lower by 0.2 to 1.3 eV, and 14 higher by 0.2 to 1.0. So the fastest rate at 250 °C moved over a hundredfold on 17 of 75 faces. Both searches share their potentials and their rules for sites, and can miss the same path. These are calculated steps on ideal slabs, and no forecast of whether or where a film grows, even where the methods agree. A rule that we built on such steps called 22 of 50 published cases of selective deposition rightly (44%), where always saying “no selectivity” gets 25."], "members": [{"member": "MoCl₅ [molybdenum pentachloride]", "note": "MoCl₅ → MoCl₄* + Cl*.", "r²SCAN+rVV10": -6.34, "rev-vdW-DF2": -5.48, "optB88-vdW": -5.79}, {"member": "Ru(tmm)(CO)₃ [tricarbonyl(trimethylenemethane)ruthenium]", "note": "No further reaction was searched, since in the learned potential the precursor reacts freely with the face itself. The products of scission of its Ru–CO bond didn't keep their bonds as DFT relaxed them."}]}]}